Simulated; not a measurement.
{"formula": "Y8PtGe3Te4", "space_group": "R-3m", "property": "plasma frequency and Fermi velocity", "method": {"name": "r²SCAN+rVV10", "program": "The DFT code and BoltzTraP2 26.3.1", "known_error": "In our tests on 28 metals, its plasma frequencies missed the measured ones by 13% in the median and were mostly too high, most of all in the magnets Fe and FeSn, at 1.7 and 2.6 times the measured."}, "notes": ["BoltzTraP2 interpolated the bands from 1024 irreducible k-points. The sums over the Fermi surface are at 300 K, without spin–orbit coupling. The plasma frequency is Drude's, unscreened. All electrons are taken to have one mean free path λ, which isn't calculated. Correlations that make electrons heavier are left out."], "values": {"plasma_frequency_eV": 1.74, "rms_fermi_velocity_1e5_m_per_s": 2.97, "resistivity_times_mean_free_path_1e-16_ohm_m2": 51.4, "lowest_plasma_frequency_eV": 1.72, "highest_plasma_frequency_eV": 1.77, "resistivity_times_mean_free_path_along_best_axis_1e-16_ohm_m2": 48.1, "resistivity_times_mean_free_path_along_worst_axis_1e-16_ohm_m2": 53.3}, "structure": {"cell": {"a": 8.418, "c": 21.272}, "sites": [["Y", "6c", 0, 0, 0.2599], ["Y", "18h", 0.1668, 0.8332, 0.5939], ["Pt", "3a", 0, 0, 0], ["Ge", "9e", 0.5, 0, 0], ["Te", "3b", 0, 0, 0.5], ["Te", "9d", 0.5, 0, 0.5]], "relaxed_in": "r²SCAN+rVV10", "starting_structure": "a calculated one from the Alexandria database"}, "ground_state": {"method": "r²SCAN+rVV10", "program": "dft", "energy_above_hull_meV_per_atom": 53, "magnetic_order": "none"}, "notes_on_the_results": {"notes": ["The plasma frequency is 1.72 eV in the ab plane and 1.77 along c, with a root mean square of 1.74. On their own k-mesh, these sums have 0.35 states per eV and atom at the Fermi level.", "The resistivity times λ is 53.3 × 10⁻¹⁶ Ω m² in the ab plane and 48.1 along c, with a harmonic mean of 51.4.", "The remaining notes are on the crystal's structure and ground state.", "Spin–orbit coupling takes the ground state's density of states at the Fermi level from 0.37 to 0.23 per eV per atom."]}, "run_times": {"this_property": ["r²SCAN+rVV10 single point with band energies, 9 runs (16 atoms, 5×5×5 k-mesh): from 14 s (bands at 32 k-points) to 92 s (bands at 1,024 k-points) on 16 vCPUs (Intel Xeon), summing to 8.1 min.", "BoltzTraP2, band interpolation and Boltzmann transport, 5 runs (16 atoms, 6 bands): from 2 s (146 irreducible k-points) to 9 s (1,024 irreducible k-points) on 4 vCPUs (AMD EPYC), summing to 20 s.", "Together these used 2.2 vCPU-hours."]}}